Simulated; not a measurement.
{"formula": "RuSb2", "space_group": "Pnnm", "property": "point defect", "of": {"defect": "O on Sb's site"}, "method": {"name": "DD-RSH-CAM supercell at one k-point, with the atoms held where r²SCAN left them after a search in PBEsol, and corrected for its size", "program": "VASP 6.6.1, with our DFT code for the band gap and the permittivities, and pydefect 0.10.1 for the correction", "known_error": "Seventeen donors' levels were 0.19 eV from measured ones on average, but the six deeper than 0.1 eV were 0.4 off and the worst 1.7."}, "notes": ["Charges from +1 to −1 were calculated, in a supercell of 48 atoms whose images lie 11.1 Å apart. There, at one mean-value k-point, away from Γ, VASP relaxed 13 defect structures with PBEsol, and then, with r²SCAN, the best at each charge that the defect held. A relaxation stops, often at its first step in the second functional, once it is predicted to gain under 4 meV more in the first or 8 meV in the second, and that gain is counted. One that runs out of steps may have up to 50 meV left. The size correction (after Kumagai and Oba) uses a static permittivity of 31 to 36 by axis."], "caution": "Some of these results are doubtful; see the notes after them.", "structure": {"cell": {"a": 5.979, "b": 6.714, "c": 3.214}, "sites": [["Ru", "2a", 0, 0, 0], ["Sb", "4g", 0.1825, 0.3588, 0]], "relaxed_in": "r²SCAN", "starting_structure": "a measured one from the Crystallography Open Database"}, "values": {"host_band_gap_eV": 0.34, "stable_charges": [0], "further_charges_may_be_stable": true, "transition_levels": []}, "ground_state": {"method": "r²SCAN", "program": "our DFT code", "energy_above_hull_meV_per_atom": 0, "magnetic_order": "none"}, "notes_on_the_results": {"notes": ["VASP then ran DD-RSH-CAM on three of the defect's structures and on the perfect cell, with the atoms held. Those are the states that were stable in r²SCAN or might become so, and the hybrid hasn't tested any other charge. The valence-band top is the perfect cell's highest level, moved by r²SCAN's step from its k-point to the true top, and the gap of 0.3 eV is DD-RSH-CAM's by our DFT code. These values leave out spin–orbit coupling, which widens the ground state's gap by 0.03 eV. DD-RSH-CAM's share of exact exchange falls from 100% at short range to 5% at long range, which is the inverse of the crystal's electronic permittivity, and is half way between at 0.4 Å. Where a band edge is made of d levels whose shell isn't full, DD-RSH-CAM's gap can be far too wide: by 1 to 3 eV in the monoxides from MnO to NiO (Liu et al., 2020, J. Phys.: Condens. Matter 32, 015502). In our tests it is 0.7 eV too wide in TiO₂, whose shell is empty, and in LiCoO₂, whose cobalt has no moment, it is 6.5 eV where HSE06 gives 4.2.", "The defect is neutral at every Fermi level, with no level found in the gap. No positive state was found to be stable in the gap (though the crossing (+1/0) lies only 0.01 eV inside the valence band). No negative state was found to be stable in the gap.", "Counting from the valence-band top, the study from r²SCAN's energies, in HSE06's gap of 0.5 eV, has (+1/0) not settled.", "At a charge of 0, with one unpaired electron and 83% of the atoms' spin on one O and two Ru, it has 2 Ru at 1.95 Å and 2 Sb at 3.40 Å, where Sb had 3 Ru at 2.66 Å and 3 Sb at 2.89 to 3.21 Å (of which 1 Ru is now 3.72 Å away and 1 Sb is now 3.88 Å away), and lies 1.2 Å off the site.", "Not every starting structure settled in the search for a distortion that traps an electron at a charge of +1, so a lower state at a charge of 0 may have been missed.", "In our runs such a defect very seldom keeps an odd electron at every Fermi level, so another stable charge and its level may well have been missed. Only the nearest neighbours are listed, so longer bonds may be left out.", "In r²SCAN another spin lay about as low at a charge of +1. The hybrid wasn't run with that spin, so such a charge may be more stable than it seems here.", "The remaining notes are on the crystal's structure and ground state.", "In r²SCAN, a gap as narrow as this crystal's is often half the real one, or less."]}, "run_times": {"this_property": ["Our DFT code, r²SCAN DFPT permittivity and Born charges with their ground state (6 atoms, 300 k-points, further k-points of its own for the field's response): 47 s on 16 vCPUs (AMD EPYC).", "Our DFT code, RPA@r²SCAN dielectric matrix at one q-point with its ground state (6 atoms, 4 k-points, 1,158 empty bands, 150 eV screening cutoff): 22 s on 16 vCPUs (AMD EPYC).", "Our DFT code, DD-RSH-CAM single point (6 atoms, 108 k-points): 45 s on 16 vCPUs (AMD EPYC).", "Our DFT code, DD-RSH-CAM's screened stand-in single point with band energies, 3 runs (6 atoms, 108 k-points): from 97 s (bands at 7 k-points) to 1.9 min (bands at 10 k-points) on 16 vCPUs (AMD EPYC), summing to 5.2 min.", "Our DFT code, r²SCAN single point (6 atoms, 72 k-points): 6 s on 4 vCPUs (AMD EPYC).", "Our DFT code, HSE06 single point with band energies, 3 runs (6 atoms, 108 k-points): from 66 s (bands at 7 k-points) to 93 s (bands at 9 k-points) on 16 vCPUs (AMD EPYC), summing to 4.0 min.", "Our DFT code, r²SCAN single point with band energies (6 atoms, 225 k-points, bands at 4 k-points): 10 s on 4 vCPUs (AMD EPYC).", "Our DFT code, r²SCAN DFPT Γ-point phonons, permittivity and Born charges with their ground state (6 atoms, 300 k-points, further k-points of its own for the field's response): 67 s on 16 vCPUs (AMD EPYC).", "pydefect, finite-size charge corrections, 19 runs: 2 to 3 s each on 4 vCPUs (AMD EPYC), summing to 40 s.", "Its runs, timed or not, include those on the perfect crystal, and the semilocal search for the defect's structures."]}}